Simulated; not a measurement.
{"series": "OH replaced by F, on Ge(100)-(2×1), with one OH and one H on each dimer, and every OH on the same side of the row", "what_changes": "the coverage", "about": "These values are gathered from the members' own records, and the series may have further members that aren't given here. A pair of members is compared in the methods that have both. The methods disagree on it if two put it in opposite orders, each by more than any stated margin, and it's otherwise too close to tell if one is within that margin. Signs are counted likewise. A percentage is null where the mean size is within the margin. Agreement between methods doesn't show that they're right.", "quantities": [{"quantity": "the mean energy of OH(surface) + HF(g) → F(surface) + H₂O(g), in eV", "methods_and_checks": ["r²SCAN+rVV10, on the lowest structures that a search on learned potentials and DFT's relaxations found. A mean or a change counts from the starting surface. RPBE, rev-vdW-DF2 and HSE06 are single points on the r²SCAN+rVV10 structures and lattice, and of those only rev-vdW-DF2 has dispersion. The cell keeps the untreated lattice, so a modified layer can be strained. Energies have no zero-point, thermal or spin–orbit terms, and none is a barrier. Against measurements, r²SCAN+rVV10 overbound atoms on metals by a mean 12% of their bonds (28% for halogens), where RPBE erred by 5%, and its shifts of levels were off by 38%. Both missed our marks. No binding energy was checked on a semiconductor."], "members": [{"member": "0.8 per nm², or 1/8 for each (1×1) cell of the unreconstructed face", "note": "The added atoms lie on the surface, and break none of its back bonds.", "r²SCAN+rVV10": -0.29, "RPBE": -0.33, "rev-vdW-DF2": -0.28, "HSE06": -0.29}, {"member": "1.6 per nm², or 1/4 for each (1×1) cell of the unreconstructed face", "note": "The added atoms lie on the surface, and break none of its back bonds.", "r²SCAN+rVV10": -0.3, "RPBE": -0.36, "rev-vdW-DF2": -0.29, "HSE06": -0.3}, {"member": "2.3 per nm², or 3/8 for each (1×1) cell of the unreconstructed face", "note": "The added atoms lie on the surface, and break none of its back bonds.", "r²SCAN+rVV10": -0.28, "RPBE": -0.31, "rev-vdW-DF2": -0.26, "HSE06": -0.29}, {"member": "3.1 per nm², or 1/2 for each (1×1) cell of the unreconstructed face", "note": "The added atoms lie on the surface, and break none of its back bonds.", "r²SCAN+rVV10": -0.29, "RPBE": -0.33, "rev-vdW-DF2": -0.27, "HSE06": -0.3}], "agreement": {"margin": 0.03, "all methods": {"on_each_member's_sign": {"agree": 4, "disagree": 0}, "on_each_pair's_order": {"agree": 0, "disagree": 0, "too_close_to_tell": 6}}, "RPBE against r²SCAN+rVV10": {"on_each_member's_sign": {"agree": 4, "disagree": 0}, "on_each_pair's_order": {"agree": 0, "disagree": 0, "too_close_to_tell": 6}, "mean_difference": -0.0425, "mean_absolute_difference_as_percent_of_the_mean_size": 14.7, "mean_absolute_difference_in_changes_between_members_as_percent_of_their_mean_size": null}, "rev-vdW-DF2 against r²SCAN+rVV10": {"on_each_member's_sign": {"agree": 4, "disagree": 0}, "on_each_pair's_order": {"agree": 0, "disagree": 0, "too_close_to_tell": 6}, "mean_difference": 0.015, "mean_absolute_difference_as_percent_of_the_mean_size": 5.2, "mean_absolute_difference_in_changes_between_members_as_percent_of_their_mean_size": null}, "HSE06 against r²SCAN+rVV10": {"on_each_member's_sign": {"agree": 4, "disagree": 0}, "on_each_pair's_order": {"agree": 0, "disagree": 0, "too_close_to_tell": 6}, "mean_difference": -0.005, "mean_absolute_difference_as_percent_of_the_mean_size": 1.7, "mean_absolute_difference_in_changes_between_members_as_percent_of_their_mean_size": null}}}, {"quantity": "the rise of the vacuum level over the slab's inside, in eV", "methods_and_checks": ["r²SCAN+rVV10, on the lowest structures that a search on learned potentials and DFT's relaxations found. A mean or a change counts from the starting surface. RPBE, rev-vdW-DF2 and HSE06 are single points on the r²SCAN+rVV10 structures and lattice, and of those only rev-vdW-DF2 has dispersion. The cell keeps the untreated lattice, so a modified layer can be strained. Energies have no zero-point, thermal or spin–orbit terms, and none is a barrier. Against measurements, r²SCAN+rVV10 overbound atoms on metals by a mean 12% of their bonds (28% for halogens), where RPBE erred by 5%, and its shifts of levels were off by 38%. Both missed our marks. No binding energy was checked on a semiconductor."], "members": [{"member": "0.8 per nm², or 1/8 for each (1×1) cell of the unreconstructed face", "r²SCAN+rVV10": 0.26, "RPBE": 0.25, "rev-vdW-DF2": 0.25, "HSE06": 0.27}, {"member": "1.6 per nm², or 1/4 for each (1×1) cell of the unreconstructed face", "r²SCAN+rVV10": 0.48, "RPBE": 0.46, "rev-vdW-DF2": 0.46, "HSE06": 0.49}, {"member": "2.3 per nm², or 3/8 for each (1×1) cell of the unreconstructed face", "r²SCAN+rVV10": 0.78, "RPBE": 0.74, "rev-vdW-DF2": 0.75, "HSE06": 0.78}, {"member": "3.1 per nm², or 1/2 for each (1×1) cell of the unreconstructed face", "r²SCAN+rVV10": 1.02, "RPBE": 0.98, "rev-vdW-DF2": 0.98, "HSE06": 1.03}], "agreement": {"margin": 0.03, "all methods": {"on_each_member's_sign": {"agree": 4, "disagree": 0}, "on_each_pair's_order": {"agree": 6, "disagree": 0}}, "RPBE against r²SCAN+rVV10": {"on_each_member's_sign": {"agree": 4, "disagree": 0}, "on_each_pair's_order": {"agree": 6, "disagree": 0}, "mean_difference": -0.0275, "mean_absolute_difference_as_percent_of_the_mean_size": 4.3, "mean_absolute_difference_in_changes_between_members_as_percent_of_their_mean_size": 4.3}, "rev-vdW-DF2 against r²SCAN+rVV10": {"on_each_member's_sign": {"agree": 4, "disagree": 0}, "on_each_pair's_order": {"agree": 6, "disagree": 0}, "mean_difference": -0.025, "mean_absolute_difference_as_percent_of_the_mean_size": 3.9, "mean_absolute_difference_in_changes_between_members_as_percent_of_their_mean_size": 3.9}, "HSE06 against r²SCAN+rVV10": {"on_each_member's_sign": {"agree": 4, "disagree": 0}, "on_each_pair's_order": {"agree": 6, "disagree": 0}, "mean_difference": 0.0075, "mean_absolute_difference_as_percent_of_the_mean_size": 1.2, "mean_absolute_difference_in_changes_between_members_as_percent_of_their_mean_size": 1.2}}}, {"quantity": "the energy to take off GeF(g), in eV", "methods_and_checks": ["r²SCAN+rVV10. Each value is one local removal from the lowest structure that a search found, with ligands from within 5 Å. What stays behind was only relaxed, so a value is an upper bound, and can jump by several eV between members with the atom that was within reach and how well its hole heals. All the methods share those structures, so their agreement doesn't make such a jump a trend in etching. None has been checked against a measurement. RPBE, rev-vdW-DF2 and HSE06 are single points on the r²SCAN+rVV10 structures and lattice, and of those only rev-vdW-DF2 has dispersion. The cell keeps the untreated lattice, so a modified layer can be strained. Energies have no zero-point, thermal or spin–orbit terms, and none is a barrier."], "members": [{"member": "0.8 per nm², or 1/8 for each (1×1) cell of the unreconstructed face", "note": "Bonds cut: 3 Ge–Ge. It had 1 of its 1 ligand already. For this product no atom was tried with its neighbours' ligands, which could cost less.", "r²SCAN+rVV10": 4.95, "RPBE": 3.66, "rev-vdW-DF2": 4.2, "HSE06": 4.76}, {"member": "1.6 per nm², or 1/4 for each (1×1) cell of the unreconstructed face", "note": "Bonds cut: 3 Ge–Ge. It had 1 of its 1 ligand already. For this product no atom was tried with its neighbours' ligands, which could cost less.", "r²SCAN+rVV10": 4.84, "RPBE": 3.62, "rev-vdW-DF2": 4.08, "HSE06": 4.7}, {"member": "2.3 per nm², or 3/8 for each (1×1) cell of the unreconstructed face", "note": "Bonds cut: 3 Ge–Ge. It had 1 of its 1 ligand already. For this product no atom was tried with its neighbours' ligands, which could cost less.", "r²SCAN+rVV10": 4.88, "RPBE": 3.52, "rev-vdW-DF2": 4.08, "HSE06": 4.68}, {"member": "3.1 per nm², or 1/2 for each (1×1) cell of the unreconstructed face", "note": "Bonds cut: 3 Ge–Ge. It had 1 of its 1 ligand already. For this product no atom was tried with its neighbours' ligands, which could cost less.", "r²SCAN+rVV10": 4.97, "RPBE": 3.63, "rev-vdW-DF2": 4.19, "HSE06": 4.78}], "agreement": {"margin": 0.03, "all methods": {"on_each_member's_sign": {"agree": 4, "disagree": 0}, "on_each_pair's_order": {"agree": 3, "disagree": 1, "too_close_to_tell": 2}}, "RPBE against r²SCAN+rVV10": {"on_each_member's_sign": {"agree": 4, "disagree": 0}, "on_each_pair's_order": {"agree": 3, "disagree": 1, "too_close_to_tell": 2}, "mean_difference": -1.3, "mean_absolute_difference_as_percent_of_the_mean_size": 26.5, "mean_absolute_difference_in_changes_between_members_as_percent_of_their_mean_size": 102.2}, "rev-vdW-DF2 against r²SCAN+rVV10": {"on_each_member's_sign": {"agree": 4, "disagree": 0}, "on_each_pair's_order": {"agree": 4, "disagree": 0, "too_close_to_tell": 2}, "mean_difference": -0.772, "mean_absolute_difference_as_percent_of_the_mean_size": 15.7, "mean_absolute_difference_in_changes_between_members_as_percent_of_their_mean_size": 37.0}, "HSE06 against r²SCAN+rVV10": {"on_each_member's_sign": {"agree": 4, "disagree": 0}, "on_each_pair's_order": {"agree": 4, "disagree": 0, "too_close_to_tell": 2}, "mean_difference": -0.18, "mean_absolute_difference_as_percent_of_the_mean_size": 3.7, "mean_absolute_difference_in_changes_between_members_as_percent_of_their_mean_size": 39.1}}}, {"quantity": "the energy to take off GeF₂(g), in eV", "methods_and_checks": ["r²SCAN+rVV10. Each value is one local removal from the lowest structure that a search found, with ligands from within 5 Å. What stays behind was only relaxed, so a value is an upper bound, and can jump by several eV between members with the atom that was within reach and how well its hole heals. All the methods share those structures, so their agreement doesn't make such a jump a trend in etching. None has been checked against a measurement. RPBE, rev-vdW-DF2 and HSE06 are single points on the r²SCAN+rVV10 structures and lattice, and of those only rev-vdW-DF2 has dispersion. The cell keeps the untreated lattice, so a modified layer can be strained. Energies have no zero-point, thermal or spin–orbit terms, and none is a barrier."], "members": [{"member": "1.6 per nm², or 1/4 for each (1×1) cell of the unreconstructed face", "note": "Bonds cut: 3 Ge–Ge, 1 Ge–O and 2 Ge–F. It had none of its 2 ligands, and took 2 from other atoms.", "r²SCAN+rVV10": 3.39, "RPBE": 2.11, "rev-vdW-DF2": 2.41, "HSE06": 3.15}, {"member": "2.3 per nm², or 3/8 for each (1×1) cell of the unreconstructed face", "note": "Bonds cut: 3 Ge–Ge and 1 Ge–F. It had 1 of its 2 ligands, and took 1 from other atoms.", "r²SCAN+rVV10": 3.83, "RPBE": 2.28, "rev-vdW-DF2": 2.72, "HSE06": 3.61}, {"member": "3.1 per nm², or 1/2 for each (1×1) cell of the unreconstructed face", "note": "Bonds cut: 3 Ge–Ge, 1 Ge–H and 2 Ge–F. It had none of its 2 ligands, and took 2 from other atoms. Its own record lists a doubt.", "r²SCAN+rVV10": 3.85, "RPBE": 2.58, "rev-vdW-DF2": 3.01, "HSE06": 3.61}], "agreement": {"margin": 0.03, "all methods": {"on_each_member's_sign": {"agree": 3, "disagree": 0}, "on_each_pair's_order": {"agree": 2, "disagree": 0, "too_close_to_tell": 1}}, "RPBE against r²SCAN+rVV10": {"on_each_member's_sign": {"agree": 3, "disagree": 0}, "on_each_pair's_order": {"agree": 2, "disagree": 0, "too_close_to_tell": 1}, "mean_difference": -1.37, "mean_absolute_difference_as_percent_of_the_mean_size": 37.0, "mean_absolute_difference_in_changes_between_members_as_percent_of_their_mean_size": 60.9}, "rev-vdW-DF2 against r²SCAN+rVV10": {"on_each_member's_sign": {"agree": 3, "disagree": 0}, "on_each_pair's_order": {"agree": 2, "disagree": 0, "too_close_to_tell": 1}, "mean_difference": -0.977, "mean_absolute_difference_as_percent_of_the_mean_size": 26.5, "mean_absolute_difference_in_changes_between_members_as_percent_of_their_mean_size": 58.7}, "HSE06 against r²SCAN+rVV10": {"on_each_member's_sign": {"agree": 3, "disagree": 0}, "on_each_pair's_order": {"agree": 2, "disagree": 0, "too_close_to_tell": 1}, "mean_difference": -0.233, "mean_absolute_difference_as_percent_of_the_mean_size": 6.3, "mean_absolute_difference_in_changes_between_members_as_percent_of_their_mean_size": 4.3}}}]}